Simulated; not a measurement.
{"formula": "NdFeO3", "space_group": "Pnma", "property": "effective masses", "method": {"name": "r²SCAN+U without spin–orbit coupling or phonons, as the bare bands' conductivity masses, averaged over each edge's carriers at 300 K", "program": "Our DFT code and BoltzTraP2 26.3.1"}, "notes": ["A carrier's mass is the harmonic mean over directions.", "The distance to the next band is the least at one k-point, among the states within 0.1 eV of the edge.", "Real 4f levels, which are left out, can lie within the gap, and then take the place of a band edge.", "The moments are held in their order, which a real crystal may have lost at 300 K. Another order, even of nearly the same energy, can halve or double a heavy mass.", "These masses can depend strongly on the U, and with the same U two codes differed by a quarter in one of our tests. Real carriers in such a crystal may hop as small polarons, which are left out.", "Coordinates of k are in the reciprocal axes of the conventional cell.", "The remaining notes are on the crystal's structure and ground state.", "Nd is calculated as trivalent, with its 4f electrons held in the core, so their moment and levels are left out. Its PAW file is pslibrary's, regenerated with an added f projector that was set by agreement with VASP.", "In our tests on oxides, the gap in r²SCAN with a U missed measured ones by 0.5 eV on average, and was about as often too wide as too narrow.", "r²SCAN+U can choose the wrong magnetic order, or give one to a crystal that really has none."], "caution": "Some of these results are doubtful; see the notes after them.", "structure": {"cell": {"a": 5.62, "b": 7.786, "c": 5.458}, "sites": [["Nd", "4c", 0.0526, 0.25, 0.4872], ["Fe", "4a", 0, 0, 0], ["O", "4c", 0.4758, 0.25, 0.5879], ["O", "8d", 0.2065, 0.5468, 0.7064]], "relaxed_in": "r²SCAN+U (U = 2.5 eV on Fe)", "starting_structure": "a measured one from the Crystallography Open Database"}, "values": {"electron_mass_mₑ": 5.1, "electron_masses_by_direction_mₑ": {"along a": 2.8, "along b": 7.8, "along c": 8.9}, "electron_density_of_states_mass_mₑ": 4.1, "effective_density_of_conduction_states_at_300_K_per_cm3": 2.1e+20, "conduction_bottom_at": "zone-boundary point k = (0, 0.5, 0.5)", "distance_to_the_next_conduction_band_of_its_spin_eV": 0.02, "hole_mass_mₑ": 1.5, "hole_masses_by_direction_mₑ": {"along a": 1.3, "along c": 1.4, "along b": 2.0}, "hole_density_of_states_mass_mₑ": 2.0, "effective_density_of_valence_states_at_300_K_per_cm3": 7.2e+19, "valence_top_at": "zone-boundary point k = (0, 0.5, 0.5)", "distance_to_the_next_valence_band_of_its_spin_eV": 0.0}, "ground_state": {"method": "r²SCAN+U", "program": "our DFT code", "energy_above_hull_meV_per_atom": 0, "magnetic_order_without_4f_moments": "antiferromagnetic"}, "notes_on_the_results": {"on_the_method": {"known_error": "We have no test on magnets or on bands as narrow as its electrons', whose masses depend strongly on the functional and the U, and whose real carriers often hop as small polarons."}}, "run_times": {"this_property": ["Our DFT code, r²SCAN+U single point with band energies, 6 runs (20 atoms, 180 k-points, spin-polarised): from 23 s (bands at 67 k-points) to 53 s (bands at 320 k-points) on 16 vCPUs (AMD EPYC), summing to 3.8 min.", "BoltzTraP2, band interpolation and Boltzmann transport (20 atoms, 20 bands, 609 irreducible k-points): 47 s on 4 vCPUs (AMD EPYC).", "Together these used 64 vCPU-minutes."]}}